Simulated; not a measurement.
{"step": "SiBrI* → SiBr* + I*", "face": "Mo₅Si₃(110)", "about": "Part of a network of reactions for the thermal atomic layer deposition of Mo5Si3 on itself. The slab was cut from the crystal at rev-vdW-DF2's lattice (a = 9.661, c = 4.905 Å), and is 6.8 Å thick, with its lowest 39% of atoms held and Si outermost. In rev-vdW-DF2 it had the lowest surface energy of 18 endings of 3 low-index faces that aren't polar, each in its smallest cell, at chemical potentials midway between those of the film's equilibria with its two neighbouring solids. In rev-vdW-DF2's tests of this slab with Cl, CO and an adatom, a finer k-mesh than the energies' moved an energy of adsorption by up to 0.01 eV (0.7%), a wider cell (where the site was the same) by 0.010 eV (0.5%), and more held layers by 0.11 eV (5.8%), where the percentages are of those energies' mean size.", "method": "Plane-wave PAW DFT in our DFT code. rev-vdW-DF2 made the structures and vibrations, from starts that learned potentials proposed, and r²SCAN+rVV10, optB88-vdW and RPBE are single points on those structures. optB88-vdW is close kin to rev-vdW-DF2, so their agreement shows little, and RPBE has no dispersion, so it binds large fragments too weakly. A star marks what is adsorbed. Each fragment is alone in its cell on a clean face, where a film that grows is crowded and rough. Energies are electronic, with no zero-point energy unless they say so. The slab is Mo30Si24, with its lowest 21 atoms held, in a cell of 1.01 nm² by 25 Å, with a dipole correction. Its k-mesh is 2×2 shifted for structures and 3×3 for energies, which are extrapolated from a Gaussian smearing of 0.2 eV. Each energy had a search for lower electronic states. rev-vdW-DF2's also tested for a magnet, and the other methods have spin only where it found one. Wavenumbers are with the slab held still, so by the reduced mass the stretch of a bond to one of its atoms is too low, by up to about half where that atom is much the lighter. Reactants and products are each at their lowest found, and apart, from runs that aren't among those timed here. Atoms count as bonded within 1.22 times the sum of their covalent radii plus 0.1 Å, and hollows of different stacking aren't told apart.", "search": "The learned potential PET-MAD began 18 scans and 40 guesses with the bonds half made, and refined the lowest, which it also tried at 24 other places. Another learned potential climbed from 32 copies of the lowest tops. DFT tried 1 of the lowest paths, and a lower one may exist. Moves between sites and conformers are taken to be faster than the step. One calculator jumped between all these structures, which is the likely cause of any warning on its trajectory's energy.", "known_errors": ["Against 15 barriers of small molecules on Ru, Rh, Ir and NiAl, derived from measurements (three are those of functionals that match molecular beams, one of them RPBE), the mean absolute error was 0.41 eV (46% of the mean size) in rev-vdW-DF2, 0.50 (55%) in r²SCAN+rVV10, 0.35 (39%) in optB88-vdW and 0.16 (18%) in RPBE. On average rev-vdW-DF2 put the 7 from the gas 0.56 eV (77%) too low, the 5 splittings on the surface 0.29 eV (31%) too low and the 3 recombinations 0.28 eV (22%) too high. In rev-vdW-DF2, 29 differences between them of over 0.2 eV (0.87 on average) were 58% off, and 86% had the right sign. So rev-vdW-DF2 missed our pass mark (0.2 eV and 25%, with differences under 50% off and 85% right in sign). RPBE met it. Trends between faces are barely tested. No measured case had a halogen, a precursor or a large ligand, or was on Mo or a silicide.", "A random 162 steps were searched again on PET-MAD alone, about three times as hard and from another seed. In rev-vdW-DF2 its top was over 0.1 eV lower (about 14% of a typical barrier) in 24, and that much higher in 11. Only 10 of the lower ones were converged saddles that lead to the products, and those were at most 0.5 eV lower.", "As a test of the program alone, VASP made r²SCAN+rVV10 single points on the same structures for 1099 steps of smaller fragments without spin. Its barriers differed from our DFT code's by a mean 0.004 eV (0.6% of their mean size), and by at most 0.03."], "outcome": "The top is a saddle that was converged on DFT's forces, with a negative curvature along its mode. DFT relaxations from its two sides gave the structures before and after it. Those could stop at 0.05 eV/Å, so either may be a shelf and no true minimum.", "top_above_the_reactants_eV": {"rev-vdW-DF2": 0.29, "r²SCAN+rVV10": 0.32, "optB88-vdW": 0.31, "RPBE": 0.33, "range": "0.04 eV, 13% of their mean size (0.03 eV without RPBE)"}, "reaction_energy_eV": {"rev-vdW-DF2": -0.64, "r²SCAN+rVV10": -0.68, "optB88-vdW": -0.59, "RPBE": -0.56, "range": "0.12 eV, 19% of their mean size (0.09 eV without RPBE)", "signs": "agree"}, "rates": {"about": "By transition-state theory, at kT/h over the highest in free energy of the top and the two sides, with no tunnelling, diffusion or count of equivalent paths. Where two fragments meet, a constant is per site, and is to be multiplied by both coverages. The adsorbate's atoms vibrate harmonically on a rigid slab, with imaginary modes and those under 50 cm⁻¹ raised to that, which understates the entropy of what is loosely bound.", "°C": [200, 300, 400], "forward": {"rev-vdW-DF2_zero_point_change_to_the_top_eV": -0.01, "rev-vdW-DF2_prefactor_over_the_top_at_300_°C_per_s": "2.2e+12", "log10_rate_constant_per_s": {"rev-vdW-DF2": [9.4, 9.9, 10.3], "r²SCAN+rVV10": [9.0, 9.6, 10.0], "optB88-vdW": [9.1, 9.6, 10.1], "RPBE": [9.0, 9.6, 10.0], "range": [0.4, 0.3, 0.3], "range_without_RPBE": [0.4, 0.3, 0.3]}}, "backward": {"rev-vdW-DF2_zero_point_change_to_the_top_eV": -0.01, "rev-vdW-DF2_prefactor_over_the_top_at_300_°C_per_s": "2.8e+12", "log10_rate_constant_per_s": {"rev-vdW-DF2": [2.7, 4.4, 5.6], "r²SCAN+rVV10": [1.8, 3.7, 5.0], "optB88-vdW": [2.9, 4.6, 5.8], "RPBE": [3.1, 4.8, 5.9], "range": [1.3, 1.1, 0.9], "range_without_RPBE": [1.1, 0.9, 0.8]}}}, "in_rev-vdW-DF2": {"apart": {"SiBrI*": "Si to 2 Mo", "I*": "I to 2 Mo", "SiBr*": "Si to 2 Mo and 1 Si"}, "along_the_path": {"before": {"eV_against_the_top_on_the_structures_mesh": -0.27, "parting_Si2–I3_Å": 2.51, "bonded": "Si to 2 Mo"}, "top": {"eV_against_the_top_on_the_structures_mesh": 0.0, "parting_Si2–I3_Å": 2.77, "bonded": "Si to 2 Mo and 1 Si; I to 1 Si"}, "after": {"eV_against_the_top_on_the_structures_mesh": -0.87, "parting_Si2–I3_Å": 4.61, "bonded": "Si to 2 Mo and 1 Si; I to 2 Mo"}}, "at_the_top": {"bonds_to_the_slab_Å": {"Si2–Mo(s)": [2.48, 2.48], "Si2–Si(s)": [2.88], "I3–Si(s)": [3.11]}, "own_bonds_Å": {"Br1–Si2": 2.25, "Si2–I3": 2.77}, "bader_charge_e": -0.31, "bader_charges_e": {"Br1": -0.63, "Si2": 0.67, "I3": -0.35}, "work_function_eV": {"clean": 4.92, "with_it": 5.14}, "d_band_centre_of_the_bonded_atoms_when_clean_eV": -0.32, "largest_move_of_a_slab_atom_Å": 0.17, "wavenumbers_cm-1": "41i 35 37 59 75 115 215 233 448", "structure_Å": "Br1 0.00 0.00 3.15; Si2 -0.71 0.66 1.11; I3 -2.64 2.45 1.95; Si(s) -2.09 1.94 -1.06; Mo(s) 0.62 1.34 -0.86; Mo(s) -1.29 -0.72 -0.87"}}, "run_times": ["a search for a fragment's poses with the learned potential PET-MAD (57 atoms): 357 s on 16 vCPUs (AMD EPYC).", "a search for a step's saddles with the learned potential PET-MAD (57 atoms): 442 s on 16 vCPUs (AMD EPYC).", "rev-vdW-DF2 search for a saddle and its ends in our DFT code, with the learned potential PET-MAD choosing the steps (57 atoms): 220 s on 16 vCPUs (AMD EPYC).", "rev-vdW-DF2 relaxation of a slab in our DFT code (54 atoms): 20 s on 16 vCPUs (AMD EPYC).", "rev-vdW-DF2 single point on a slab in our DFT code, with a search for lower electronic states, 3 runs (54 to 57 atoms): 17 to 131 s each on 16 vCPUs (AMD EPYC, Intel Xeon).", "r²SCAN+rVV10 single point on a slab in our DFT code, with a search for lower electronic states, 2 runs (54 to 57 atoms): 51 to 121 s each on 16 vCPUs (AMD EPYC).", "optB88-vdW single point on a slab in our DFT code, with a search for lower electronic states, 2 runs (54 to 57 atoms): 41 to 52 s each on 16 vCPUs (Intel Xeon).", "RPBE single point on a slab in our DFT code, with a search for lower electronic states, 2 runs (54 to 57 atoms): 27 to 41 s each on 16 vCPUs (AMD EPYC, Intel Xeon).", "searches for saddles and their ends with a learned potential, and not DFT (57 atoms): 19 s on one shared H100.", "rev-vdW-DF2 force constants of an adsorbate by finite differences in our DFT code (57 atoms): 148 s on 16 vCPUs (AMD EPYC)."]}